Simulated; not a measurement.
{"formula": "Cs2TaW3O12", "space_group": "C2", "property": "refractive index and optical absorption", "method": {"name": "r²SCAN+U by independent particles, moved to HSE06's gap, without excitons, local fields, phonons or spin–orbit coupling", "program": "dft", "known_error": "We have no test on magnets, and in our tests on 54 other crystals with direct gaps over 1.2 eV, it missed the refractive index measured below the gap by 3% on average."}, "notes": ["In a magnet one shift for all transitions is crude, and those within an ion's own shell, which colour many such crystals, are missing. If p, d or f levels of W form a band edge, spin–orbit coupling mixes them, which can brighten a weak or forbidden transition, though not one that parity forbids, and can shrink the spread between polarisations.", "Spin–orbit coupling, which is left out, may change the gap and this spectrum.", "The onsets share the error of HSE06's gap. In our one test on a magnet of a 4d or 5d metal HSE06's gap was about 2 eV wider than the measured one, and in 44 magnetic insulators of 3d metals it missed by 0.7 eV on average.", "The remaining notes are on the crystal's structure and ground state.", "The gap in r²SCAN+U may be too narrow, but a U on Mo or W can also open a gap in a crystal that is really a metal.", "The magnetic orders were compared without spin–orbit coupling, which is strong on W, and can change which is lowest.", "r²SCAN+U can choose the wrong magnetic order, or give one to a crystal that really has none.", "A U can give moments to a compound with one d electron that really has none, as it does the metal SrVO₃, and VO₂, whose ions really pair."], "caution": "Some of these results are doubtful; see the notes after them.", "values": {"refractive_index_at_long_wavelengths": 2.28, "electronic_permittivity": 5.19, "refractive_index_at_589_nm": 2.47, "refractive_index_at_589_nm_by_polarisation": {"along b": 2.23, "at 15° from a": 2.35, "at 50° from c": 2.79}, "birefringence_at_long_wavelengths": 0.145, "birefringence_at_589_nm": 0.561, "abbe_number": null, "onset_of_direct_absorption_at_1_per_μm_eV": 1.52, "onset_above_band_gap_eV": 0.15, "onset_of_direct_absorption_at_10_per_μm_eV": 4.08, "direct_absorption_at_589_nm_per_μm": 2.9, "efficiency_of_an_ideal_solar_cell_0.5_μm_thick_by_direct_absorption_percent": 26.5}, "structure": {"cell": {"a": 12.636, "b": 7.435, "c": 7.308, "beta": 125.29}, "sites": [["Cs", "4c", 0.1269, 0, 0.3809], ["Ta", "2a", 0, 0.5172, 0], ["W", "2b", 0, 0.514, 0.5], ["W", "4c", 0.242, 0.2392, -0.0072], ["O", "4c", 0.062, 0.5175, 0.3179], ["O", "4c", 0.1275, 0.3272, 0.6972], ["O", "4c", 0.1302, 0.7022, 0.6989], ["O", "4c", 0.1263, 0.3278, 0.0592], ["O", "4c", 0.1291, 0.7002, 0.0629], ["O", "4c", 0.1846, 0.0105, 0.9324]], "relaxed_in": "r²SCAN+U (U = 3 eV on W)", "starting_structure": "a guess, made by putting other elements into another crystal's structure, and relaxing or resizing it with learned potentials"}, "ground_state": {"method": "r²SCAN+U", "program": "dft", "energy_above_hull_meV_per_atom": 0, "magnetic_order": "antiferromagnetic", "kind_of_order_is_decided_in_this_method": false}, "notes_on_the_results": {"notes": ["Every transition is moved down by 0.11 eV, which makes the least direct gap 1.41 eV, as in HSE06. The band gap in HSE06 is 1.37 eV, and without phonons nothing is absorbed between the two.", "The transition across r²SCAN+U's least direct gap is forbidden or nearly so: its Kane energy 2|p|²/m is under 0.01 eV. The first transition at that point whose mean Kane energy is 1 eV or more lies 2.74 eV higher.", "Some polarisation reaches 1 per μm at 1.49 eV, but from 3.09 to 3.38 eV none does, and only at 3.88 eV do they all. The first polarisation lies at 50° from c and the last at 15° from c, 65° apart. In between, the strongest absorption falls back to 0.05 per μm, at 3.20 eV.", "Up to 8 eV, the mean ε₂, smoothed by 0.1 eV, has peaks of 1.5 at 2.3 eV and 11 at 4.8 eV.", "Light of 589 nm lies above the direct gap, so the index there is the real part of a complex one, which we haven't tested and which can change fast with the wavelength. The mean index doesn't rise from 656 nm to 486, where it is 2.39 and 2.26, so it has no Abbe number.", "Sunlight (AM1.5G) offers 33.9 mA/cm² above the band gap of 1.37 eV, of which a film 500 nm thick on a mirror, with no reflection at its front, absorbs 26.9. With only the radiative loss of a perfect absorber with that gap, a film's efficiency would be 26.5%.", "A weaker band lies below the main absorption, and the onset at 1 per μm may be either's.", "HSE06 can hold up moments and open a false gap in a compound of a 4d or 5d metal that is really a metal, as many ruthenates and molybdates are.", "The remaining notes are on the crystal's structure and ground state.", "The lowest calculated mixture of competing phases rests on the fitted energy of W, with which that metal's compounds are usually off by 0.1 eV for each of its atoms, and seldom by over 0.3. Alloys and other metal-rich compounds of W are left out in r²SCAN+U, and one of them might lower the mixture.", "Against the structure on which the magnetic orders were first compared, the lowest one's relaxation strains the crystal by up to 1.3% and shifts atoms by up to 0.12 Å.", "The ground state's band edges weren't searched for again with spin–orbit coupling, so its gap with that may be too wide."]}, "run_times": {"this_property": ["HSE06 single point with band energies, 2 runs (36 atoms, 18 k-points, bands at 7 k-points, spin-polarised): 91 s to 2.3 min each on 32 vCPUs.", "PBEsol+U single point, 2 runs (36 atoms, 4 k-points, spin-polarised): 21 to 23 s each on 4 vCPUs (Intel Xeon).", "PBEsol+U search for the lowest filling of the orbitals (36 atoms, 4 k-points, spin-polarised, light settings): 2.7 min on 4 vCPUs (Intel Xeon).", "r²SCAN+U single point with independent-particle optics (36 atoms, 108 k-points, 301 bands, k·p interpolation between the k-points, spin-polarised): 4.2 min on 16 vCPUs (AMD EPYC).", "r²SCAN+U single point with independent-particle optics (36 atoms, 108 k-points, 1 k-point for the optics, 93 empty bands, spin-polarised): 5.7 min on 16 vCPUs (Intel Xeon).", "Together these used 4.9 vCPU-hours."]}}